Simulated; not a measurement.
{"material": "amorphous SiO₂/largely crystalline HfO₂ with an oxide layer of 50% Ga and 50% Li", "family": "dipole layers between amorphous silica and largely crystalline hafnia", "design": {"dopant": "Li", "codopant": "Ga", "share": 50}, "added_cations_1e14_per_cm2": {"Ga": 3.63, "Li": 3.63}, "method": "Learned potentials made this structure. NEP89 quenched the two films, and PET-MAD relaxed them, and then, with every mass set to 25 u, melted the middle of the stack at 5000 K, held it at 3200 K for 4.5 ps, cooled it to 1400 K in 9 ps and then to 100 K, and relaxed it. r²SCAN at 500 eV (PAW, Γ point, dipole correction) then relaxed it for up to 12 steps, towards 0.12 eV/Å. Atoms tagged 0 stayed where the potentials put them, and those tagged 2 moved as one body. The undoped stacks' and crystalline oxides' values were calculated beforehand in the DFT code, with the same PAW files. A threshold shift is the vacuum step of a blank, which is the same stack with a layer of HfO₂, less this stack's.", "check_against_measurements": "This method missed its check: for six elements, differences between mean shifts were 0.32 V off, where 0.25 was allowed and predicting no change gives 0.44. That supports a large change's direction, and not its size. The other quantities are unchecked. No measured shift was compared for Ga. No measured shift was compared for Li.", "limits": "There is no silicon channel, gate metal or fixed charge, and the layer was put at the interface by hand. The potentials have no explicit long-range electrostatics. PET-MAD's energies favour large dipoles more than r²SCAN's do, so it probably exaggerates differences between layers. The slab's free faces can set its gap. The melt's height is fixed by an assumed volume for each oxide, which the added thickness mostly repeats.", "note": "This is one small glass. Its step scatters from glass to glass by 0.6 to 1.2 V, depending on the layer, so only the mean of many is a prediction. A state's shares are as the DFT code divides it among the atoms, and another division would give other shares.", "zero_of_the_shifts": "The blank only adds HfO₂ to HfO₂, which should shift nothing, yet its vacuum step lies 0.26 ± 0.05 V from that of the stack with no layer, for an unknown cause. So the zero of these shifts is unsure by about that much, and those from the blank were mostly more negative than the measured ones.", "threshold_shift_of_all_cells_V": {"mean": -0.603, "standard_error": 0.082, "cells": 127, "mean_from_the_stack_with_no_layer": -0.336}, "r2SCAN": {"vacuum_step_hafnia_less_silica_eV": -1.654, "slab_gap_eV": 3.754, "highest_filled_state_shares": {"O": 0.95, "Si": 0.0, "Hf": 0.05, "Ga": 0.0, "Li": 0.0}, "lowest_empty_state_shares": {"O": 0.51, "Si": 0.02, "Hf": 0.32, "Ga": 0.11, "Li": 0.03}, "threshold_shift_V": 0.563, "largest_force_left_eV_per_angstrom": 0.072, "dopants": {"Ga": {"effective_coordination_number": 4.08, "oxygen_bond_angstrom": 1.882, "share_of_its_oxygens_on_Si": 0.5, "share_of_its_oxygens_on_Hf": 0.56}, "Li": {"effective_coordination_number": 2.65, "oxygen_bond_angstrom": 1.954, "share_of_its_oxygens_on_Si": 0.7, "share_of_its_oxygens_on_Hf": 0.4}}, "Si_O_Si_bridges": 41, "oxygens_on_one_Si": 14, "O_O_bonds": 0}, "structure_from_the_learned_potentials": {"cell_angstrom": [10.5, 10.5, 28.0], "elements": "O O O Si O O Si Si O O O O O O Si O O Si Si O O O Si O O Si Si Si Si O O O Si Si O O O O O O O O O Si O Si O O O O O O Si Si Si O Si O Si O Si O O Si O Si Si O O O O O O O Hf Hf O O O Hf O O O Hf O Hf Hf O O O O Hf O Hf O O Hf O Hf O Hf O O Hf O Hf O O O O O O Hf O O O O Hf Hf Hf O O O O O Hf O Hf O O O Hf Hf Hf O O Hf O Hf O O O O O O Ga Ga O Li O O O O Ga O O Ga Li Li Li", "tags": "0101010001001100011110011111000000101000011100110011001110000000111100112121111221111222211111112111122221221222211122112221111212112112212211211111111111111111", "positions_angstrom": [[1.491, 1.993, 8.721], [2.372, 4.779, 9.714], [9.067, 2.102, 5.215], [6.22, 10.249, 15.129], [9.126, 8.83, 7.373], [4.337, 5.59, 11.03], [10.117, 4.784, 8.097], [3.852, 3.66, 6.384], [1.049, 8.034, 7.44], [5.32, 0.871, 14.391], [8.272, 7.332, 5.372], [5.706, 0.946, 7.942], [7.295, 2.168, 9.635], [0.128, 10.212, 8.871], [5.2, 6.271, 6.999], [8.322, 10.027, 5.178], [3.523, 3.583, 7.944], [1.211, 0.649, 9.65], [3.539, 6.011, 9.723], [0.551, 3.926, 12.061], [8.585, 8.662, 11.582], [2.605, 4.09, 5.472], [10.39, 8.672, 8.375], [2.459, 10.124, 9.82], [9.433, 6.091, 11.638], [7.433, 2.355, 11.244], [7.694, 9.961, 11.247], [9.756, 4.521, 11.26], [1.323, 4.971, 5.846], [8.034, 4.657, 5.569], [4.728, 7.453, 5.993], [4.507, 6.543, 8.446], [7.152, 0.854, 8.693], [3.943, 8.838, 6.289], [2.658, 7.405, 9.912], [4.949, 4.838, 6.294], [10.052, 4.578, 9.669], [9.481, 3.463, 7.393], [6.614, 1.457, 5.496], [8.233, 0.871, 7.474], [0.058, 4.29, 5.107], [7.377, 10.074, 9.664], [3.992, 0.077, 12.089], [3.312, 8.825, 9.427], [1.112, 4.947, 7.474], [1.286, 8.006, 5.827], [0.731, 1.15, 11.091], [3.396, 2.513, 10.445], [4.82, 10.1, 5.862], [6.773, 6.34, 7.26], [8.371, 3.66, 11.506], [10.224, 7.794, 9.752], [9.26, 3.594, 5.776], [5.319, 1.043, 6.352], [2.621, 3.185, 9.216], [6.184, 8.63, 14.813], [4.822, 9.277, 11.761], [9.29, 6.03, 7.458], [9.034, 8.709, 5.748], [0.013, 8.662, 5.099], [8.076, 6.075, 6.376], [2.578, 8.879, 5.438], [1.52, 6.485, 5.35], [8.101, 0.973, 5.851], [6.394, 9.526, 12.115], [3.481, 7.661, 13.86], [9.869, 7.656, 11.342], [0.366, 8.103, 12.516], [3.565, 8.89, 7.868], [4.25, 2.17, 5.956], [4.51, 7.928, 12.635], [8.103, 0.948, 11.791], [6.844, 5.446, 22.195], [0.794, 8.719, 15.612], [4.132, 5.683, 22.295], [3.997, 0.013, 18.284], [2.985, 2.343, 13.285], [5.496, 2.309, 16.844], [10.133, 7.358, 17.964], [4.248, 1.78, 22.334], [8.156, 0.332, 22.337], [2.617, 3.51, 16.108], [2.286, 6.581, 13.602], [9.163, 4.558, 15.518], [9.214, 3.145, 14.183], [6.913, 7.374, 21.508], [1.35, 3.639, 20.725], [5.21, 7.396, 22.728], [10.43, 3.564, 22.314], [4.69, 5.777, 17.376], [2.946, 9.132, 14.246], [1.653, 10.439, 14.981], [8.258, 2.511, 16.56], [9.247, 1.444, 15.147], [8.139, 1.466, 19.905], [1.861, 6.203, 16.654], [9.506, 9.154, 22.13], [8.342, 10.228, 17.735], [0.645, 5.489, 18.11], [6.749, 3.684, 18.798], [6.022, 4.3, 16.976], [7.972, 8.132, 22.901], [8.259, 6.256, 20.364], [9.122, 5.183, 21.888], [5.639, 2.03, 20.901], [1.61, 2.386, 17.382], [2.662, 2.19, 21.252], [4.842, 5.47, 20.48], [1.995, 6.894, 19.12], [2.278, 5.096, 21.732], [2.926, 0.072, 22.494], [8.431, 9.087, 20.419], [6.334, 3.952, 20.746], [7.428, 5.256, 16.062], [3.435, 9.812, 20.139], [1.877, 4.008, 18.779], [10.205, 6.843, 22.374], [4.121, 9.01, 21.964], [4.192, 2.323, 15.203], [7.334, 1.47, 18.035], [4.579, 3.731, 22.809], [5.44, 0.091, 22.454], [7.967, 3.37, 21.793], [7.772, 0.171, 14.936], [6.874, 7.642, 17.799], [8.495, 8.444, 18.484], [2.803, 1.523, 18.697], [9.333, 1.875, 21.671], [5.945, 2.648, 11.871], [0.154, 0.426, 22.282], [4.819, 4.24, 15.188], [5.348, 7.918, 16.581], [6.776, 0.19, 20.828], [1.547, 8.294, 17.576], [0.461, 1.028, 13.807], [2.825, 7.424, 22.19], [1.635, 0.294, 20.761], [5.559, 10.039, 16.645], [1.242, 6.901, 20.983], [5.746, 8.844, 20.561], [0.307, 1.908, 20.17], [0.068, 5.247, 20.198], [0.784, 8.87, 21.097], [3.605, 8.606, 17.454], [0.36, 1.106, 16.366], [3.382, 5.34, 15.969], [0.643, 7.322, 14.164], [10.429, 4.004, 17.014], [6.889, 8.027, 13.234], [1.299, 9.842, 18.642], [4.218, 6.918, 15.126], [4.742, 8.922, 10.198], [5.823, 0.467, 18.959], [4.218, 1.842, 11.899], [2.963, 0.904, 16.193], [9.948, 6.146, 14.768], [1.165, 2.2, 12.496], [5.618, 4.524, 11.514], [3.794, 6.014, 19.015], [2.45, 5.225, 11.969]]}, "structure_after_r2SCAN": {"cell_angstrom": [10.5, 10.5, 28.0], "elements": "O O O Si O O Si Si O O O O O O Si O O Si Si O O O Si O O Si Si Si Si O O O Si Si O O O O O O O O O Si O Si O O O O O O Si Si Si O Si O Si O Si O O Si O Si Si O O O O O O O Hf Hf O O O Hf O O O Hf O Hf Hf O O O O Hf O Hf O O Hf O Hf O Hf O O Hf O Hf O O O O O O Hf O O O O Hf Hf Hf O O O O O Hf O Hf O O O Hf Hf Hf O O Hf O Hf O O O O O O Ga Ga O Li O O O O Ga O O Ga Li Li Li", "tags": "0101010001001100011110011111000000101000011100110011001110000000111100112121111221111222211111112111122221221222211122112221111212112112212211211111111111111111", "positions_angstrom": [[1.491, 1.993, 8.721], [2.373, 4.811, 9.682], [9.067, 2.102, 5.215], [6.203, 10.559, 15.081], [9.126, 8.83, 7.373], [4.302, 5.653, 11.062], [10.117, 4.784, 8.097], [3.852, 3.66, 6.384], [1.049, 8.034, 7.44], [5.29, 1.161, 14.318], [8.272, 7.332, 5.372], [5.706, 0.946, 7.942], [7.283, 2.186, 9.616], [0.126, 10.218, 8.857], [5.2, 6.271, 6.999], [8.322, 10.027, 5.178], [3.523, 3.583, 7.944], [1.197, 0.658, 9.642], [3.526, 6.035, 9.724], [0.609, 4.02, 12.026], [8.563, 8.694, 11.601], [2.605, 4.09, 5.472], [10.39, 8.672, 8.375], [2.444, 10.136, 9.824], [9.457, 6.142, 11.662], [7.46, 2.412, 11.214], [7.717, 10.012, 11.245], [9.785, 4.586, 11.258], [1.323, 4.971, 5.846], [8.034, 4.657, 5.569], [4.728, 7.453, 5.993], [4.507, 6.543, 8.446], [7.152, 0.854, 8.693], [3.943, 8.838, 6.289], [2.657, 7.434, 9.909], [4.949, 4.838, 6.294], [10.064, 4.623, 9.668], [9.481, 3.463, 7.393], [6.614, 1.457, 5.496], [8.233, 0.871, 7.474], [0.058, 4.29, 5.107], [7.4, 10.086, 9.662], [4.004, 0.211, 12.017], [3.307, 8.85, 9.423], [1.112, 4.947, 7.474], [1.286, 8.006, 5.827], [0.71, 1.183, 11.074], [3.337, 2.567, 10.49], [4.82, 10.1, 5.862], [6.773, 6.34, 7.26], [8.415, 3.7, 11.472], [10.207, 7.822, 9.762], [9.26, 3.594, 5.776], [5.319, 1.043, 6.352], [2.607, 3.209, 9.214], [6.17, 8.938, 14.793], [4.823, 9.409, 11.709], [9.29, 6.03, 7.458], [9.034, 8.709, 5.748], [0.013, 8.662, 5.099], [8.076, 6.075, 6.376], [2.578, 8.879, 5.438], [1.52, 6.485, 5.35], [8.101, 0.973, 5.851], [6.386, 9.646, 12.087], [3.466, 7.917, 13.855], [9.864, 7.713, 11.357], [0.368, 8.213, 12.498], [3.565, 8.89, 7.868], [4.25, 2.17, 5.956], [4.491, 8.091, 12.617], [8.124, 1.008, 11.77], [6.829, 5.869, 22.137], [0.799, 9.048, 15.589], [4.117, 6.106, 22.237], [3.994, 0.405, 18.223], [2.991, 2.47, 13.292], [5.559, 2.656, 16.754], [10.136, 7.743, 17.952], [4.233, 2.203, 22.276], [8.141, 0.754, 22.279], [2.639, 3.843, 16.079], [2.292, 6.8, 13.667], [9.158, 4.778, 15.502], [9.269, 3.4, 14.129], [6.898, 7.796, 21.45], [1.335, 4.062, 20.668], [5.195, 7.819, 22.67], [10.415, 3.986, 22.256], [4.686, 6.126, 17.333], [2.94, 9.397, 14.207], [1.7, 10.757, 14.961], [8.343, 2.833, 16.502], [9.28, 1.702, 15.082], [8.143, 1.879, 19.851], [1.867, 6.559, 16.614], [9.491, 9.576, 22.072], [8.342, 10.598, 17.692], [0.637, 5.863, 18.044], [6.735, 4.072, 18.739], [6.008, 4.667, 16.915], [7.957, 8.554, 22.843], [8.244, 6.679, 20.306], [9.107, 5.606, 21.831], [5.624, 2.453, 20.843], [1.601, 2.752, 17.36], [2.647, 2.613, 21.195], [4.827, 5.893, 20.422], [1.995, 7.276, 19.076], [2.263, 5.519, 21.674], [2.912, 0.495, 22.436], [8.416, 9.51, 20.362], [6.319, 4.375, 20.689], [7.421, 5.551, 15.963], [3.416, 10.221, 20.085], [1.885, 4.413, 18.732], [10.19, 7.266, 22.316], [4.106, 9.433, 21.906], [4.213, 2.637, 15.175], [7.353, 1.853, 17.978], [4.564, 4.153, 22.751], [5.425, 0.514, 22.397], [7.952, 3.793, 21.735], [7.746, 0.496, 14.898], [6.874, 8.0, 17.762], [8.486, 8.814, 18.445], [2.827, 1.928, 18.665], [9.318, 2.298, 21.613], [5.981, 2.762, 11.841], [0.139, 0.848, 22.224], [4.805, 4.564, 15.116], [5.329, 8.263, 16.566], [6.761, 0.613, 20.771], [1.544, 8.675, 17.562], [0.457, 1.206, 13.749], [2.81, 7.846, 22.132], [1.62, 0.717, 20.703], [5.542, 10.382, 16.597], [1.227, 7.324, 20.925], [5.732, 9.267, 20.503], [0.296, 2.329, 20.103], [0.047, 5.659, 20.141], [0.769, 9.292, 21.039], [3.595, 8.975, 17.431], [0.407, 1.452, 16.293], [3.368, 5.675, 15.912], [0.652, 7.581, 14.206], [10.451, 4.322, 17.008], [6.728, 8.15, 13.241], [1.303, 10.259, 18.569], [4.242, 7.23, 15.118], [4.746, 8.984, 10.167], [5.822, 0.881, 18.898], [4.262, 1.97, 11.93], [3.0, 1.234, 16.191], [9.995, 6.388, 14.848], [1.213, 2.296, 12.402], [5.656, 4.636, 11.494], [3.762, 6.377, 18.948], [2.461, 5.357, 12.049]]}, "run_times": ["melt and quench of 2 cells with the learned potential PET-MAD, 64 runs (160 atoms): 3,092 to 6,317 s each on 4 vCPUs (AMD EPYC, Intel Xeon).", "r²SCAN relaxation, 128 runs (160 atoms): 94 to 675 s each on 16 vCPUs (AMD EPYC, Intel Xeon).", "HSE06 single point, 4 runs (160 atoms): 408 to 799 s each on 16 vCPUs (AMD EPYC, Intel Xeon)."]}